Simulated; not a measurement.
{"formula": "Hf6Co2N", "space_group": "P2_1/c", "property": "electric field gradients and quadrupole couplings", "method": {"name": "r²SCAN", "program": "dft", "known_error": "In our tests on 74 crystals, 83 quadrupole couplings of various elements lay typically 10% from the measured ones, and within 25% four times in five, though small ones can be far off."}, "notes": ["The gradients are for atoms at rest. Vzz is the tensor's principal value of largest size. A coupling is the size of eQVzz/h, for the isotope's tabulated quadrupole moment Q (Stone, IAEA, INDC(NDS)-0833, 2021). A site's number counts its element's sites in the structure's order.", "Spin–orbit coupling is left out, which can move the gradients at and beside Hf. In our tests it moved some heavy elements' by next to nothing, and Bi's in Bi₂Se₃ by over half."], "caution": "Some of these results are doubtful; see the notes after them.", "values": {"sites": {"Hf1": {"Vzz_1e21_V_per_m2": 16.0, "asymmetry": 0.29, "isotope": "177Hf", "quadrupole_coupling_size_MHz": 1303, "highest_NQR_line_MHz": 277}, "Hf2": {"Vzz_1e21_V_per_m2": 14.2, "asymmetry": 0.14, "isotope": "177Hf", "quadrupole_coupling_size_MHz": 1159, "highest_NQR_line_MHz": 248}, "Hf3": {"Vzz_1e21_V_per_m2": 10.1, "asymmetry": 0.3, "isotope": "177Hf", "quadrupole_coupling_size_MHz": 825, "highest_NQR_line_MHz": 175}, "Co": {"Vzz_1e21_V_per_m2": 5.97, "asymmetry": 0.55, "Vzz_axis": "at 53° to its shortest bond (to Hf)", "isotope": "59Co", "quadrupole_coupling_size_MHz": 60.6, "highest_NQR_line_MHz": 12.6}, "N": {"Vzz_1e21_V_per_m2": -1.02, "asymmetry": 0.53, "isotope": "14N", "quadrupole_coupling_size_MHz": 0.506, "highest_NQR_line_MHz": 0.446}}}, "structure": {"cell": {"a": 5.728, "b": 6.201, "c": 10.341, "beta": 121.87}, "sites": [["Hf", "4e", 0.1078, 0.0323, 0.244], ["Hf", "4e", 0.2403, 0.6825, 0.0609], ["Hf", "4e", 0.3776, 0.1815, 0.063], ["Co", "4e", 0.3111, 0.1025, 0.7566], ["N", "2a", 0, 0, 0]], "relaxed_in": "r²SCAN", "starting_structure": "a calculated one from the Alexandria database"}, "ground_state": {"method": "r²SCAN", "program": "dft", "energy_above_hull_meV_per_atom": 64, "magnetic_order": "none"}, "notes_on_the_results": {"notes": ["By Löwdin's projections, Co's d orbitals hold 7.90 electrons, and dxy + dx²−y² − (dxz + dyz)/2 − dz² is −0.01, with z along the axis of Vzz. These counts move charge from anions to cations, so they compare only between sites with like neighbours, and to about 0.03 electron. A positive imbalance makes Vzz more positive, but uneven p orbitals, which aren't counted, often outweigh it.", "At Hf1, Hf2, Hf3 and N, a coarser mesh of k-points may change the gradient by up to a quarter, or by 0.04 × 10²¹ V/m² where it is small."]}, "run_times": {"this_property": ["r²SCAN single point with electric field gradients, 2 runs (18 atoms): 65 s (280 k-points) and 2.7 min (640 k-points) on 16 vCPUs (Intel Xeon).", "r²SCAN single point (18 atoms, 280 k-points): 1.8 min on 16 vCPUs (Intel Xeon).", "Together these used 89 vCPU-minutes."]}}